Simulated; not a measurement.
{"formula": "In2O3", "space_group": "Ia-3", "property": "Seebeck coefficient against doping and temperature", "of": {"carriers": "electrons"}, "method": {"name": "Boltzmann equation at a constant relaxation time, on r²SCAN's bands with spin–orbit coupling", "program": "The DFT code and BoltzTraP2 26.3.1", "known_error": "In our only tests with gaps over 1 eV in r²SCAN, on three oxides and TiCoSb, whose gaps reach 2.2 eV, it fell short of all 14 measured coefficients, typically by a third."}, "notes": ["BoltzTraP2 interpolated the bands from 42 k-points that symmetry leaves distinct, and misses further points near the edges by about 2 meV.", "Each mass is that of one parabolic band with as many electrons and the same conductivity or Seebeck coefficient.", "While one sign of carrier conducts, the coefficient depends on how the relaxation time changes with energy, and not on its length. The second set of values has scattering in proportion to the density of states, which in doped crystals missed measurements by more, nearly always falling short, and sometimes had the wrong sign.", "The highest power factor is sought among the dopings of 10¹⁷ to 10²¹ per cm³ that give the coefficient the carriers' own sign, and leave the Fermi level within 0.5 eV of the gap.", "Doping only moves the Fermi level in the static crystal's bands, which is crude at 10²¹ per cm³. Phonon drag and polarons are left out, and whether the crystal can be so doped or so heated isn't calculated.", "The remaining notes are on the crystal's structure and ground state.", "The gap of an oxide of Zn, Cd, In or tetravalent Sn in r²SCAN is often half the real one."], "caution": "Some of these results are doubtful; see the notes after them.", "structure": {"cell": {"a": 10.158}, "sites": [["In", "8a", 0, 0, 0], ["In", "24d", 0.2839, 0, 0.25], ["O", "48e", 0.0954, 0.1401, 0.6321]], "relaxed_in": "r²SCAN", "starting_structure": "a measured one from the Crystallography Open Database"}, "values": {"net_doping_per_cm3": [1e+18, 1e+19, 1e+20, 1e+21], "seebeck_coefficient_microvolt_per_K": {"300 K": [-291, -119, -31, null], "600 K": [-381, -193, -61, null], "900 K": [-435, -243, -89, null]}, "seebeck_coefficient_with_scattering_by_density_of_states_microvolt_per_K": {"300 K": [-242, -84, -15, null], "600 K": [-330, -147, -32, null], "900 K": [-382, -192, -50, null]}, "conductivity_over_relaxation_time_1e18_per_ohm_m_s": {"300 K": [0.13, 1.3, 11, null], "600 K": [0.13, 1.3, 11, null], "900 K": [0.12, 1.2, 11, null]}, "fermi_level_above_the_conduction_band_bottom_eV": {"300 K": [-0.02, 0.07, 0.34, null], "600 K": [-0.1, 0.04, 0.34, null], "900 K": [-0.2, 0.0, 0.32, null]}, "conductivity_mass_in_electron_masses": {"300 K": [0.21, 0.22, 0.25, null], "600 K": [0.22, 0.22, 0.26, null], "900 K": [0.23, 0.23, 0.26, null]}, "seebeck_mass_in_electron_masses": {"300 K": [0.2, 0.21, 0.22, null], "600 K": [0.21, 0.21, 0.23, null], "900 K": [0.21, 0.21, 0.23, null]}, "highest_power_factor_over_relaxation_time_1e10_W_per_m_K2_s": {"300 K": 1.8, "600 K": 5.1, "900 K": 9.2}, "doping_at_that_power_factor_per_cm3": {"300 K": 8e+18, "600 K": 2e+19, "900 K": 4e+19}, "seebeck_coefficient_at_that_power_factor_microvolt_per_K": {"300 K": -133, "600 K": -134, "900 K": -134}, "gap_of_these_bands_eV": 1.65}, "ground_state": {"method": "r²SCAN", "program": "dft", "energy_above_hull_meV_per_atom": 0, "magnetic_order": "none"}, "notes_on_the_results": {"notes": ["The bands have a gap of 1.65 eV, against a gap of 1.66 eV without spin–orbit coupling.", "Within 0.3 eV of their bottom, the conduction bands have minima at Γ (one valley).", "A null Seebeck coefficient at one doping is where the Fermi level would lie over 0.5 eV beyond the gap, which wasn't calculated."]}, "run_times": {"this_property": ["r²SCAN+SOC single point with band energies, 3 runs (40 atoms, 3×3×3 k-mesh): from 3.6 min (bands at 11 k-points) to 5.6 min (bands at 40 k-points) on 16 vCPUs, summing to 14 min.", "BoltzTraP2, band interpolation and Boltzmann transport (40 atoms, 27 bands, 42 irreducible k-points): 8 s on 4 vCPUs (Intel Xeon).", "BoltzTraP2, band interpolation and search for valleys (40 atoms, 27 bands, 42 irreducible k-points): 4 s on 4 vCPUs (Intel Xeon).", "Together these used 3.7 vCPU-hours."]}}